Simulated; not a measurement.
{"formula": "Fe2P", "space_group": "Amm2", "property": "the elastic constants, and the bulk, shear and Young's moduli, in a hybrid", "method": {"name": "small strains in a hybrid, starting from the crystal as relaxed in HSEsol", "program": "dft", "run_in": "HSEsol", "in_general": "The crystal is strained slightly along each independent direction, in the hybrid that relaxed it and its own magnetic order. Each cell's atoms are relaxed on a coarse k-mesh, and r²SCAN's change of stress on a fine one corrects for that, except in a magnetic or correlated insulator, or where a strain nearly closes r²SCAN's gap. The moduli are Hill's means at 0 K. The DFT code relaxes the crystal and each strained cell's atoms, and gives the stresses. Our own scripts combine them and fit the constants.", "caveats": ["Those differ slightly, which adds to the error of any difference between the runs, and can by itself fail a check."]}, "caution": "Some of these results are doubtful; see the notes after them.", "structure": {"cell": {"a": 3.322, "b": 10.688, "c": 6.113}, "sites": [["Fe", "2a", 0, 0, 0], ["Fe", "2b", 0.5, 0, 0.3246], ["Fe", "4d", 0, 0.1908, 0.3546], ["Fe", "4e", 0.5, 0.1351, 0.7108], ["P", "2a", 0, 0, 0.5969], ["P", "4e", 0.5, 0.1683, 0.0732]], "relaxed_in": "HSEsol", "starting_structure": "a measured one from the Crystallography Open Database"}, "values": {"bulk_modulus_in_GPa": null, "shear_modulus_in_GPa": null, "Young's_modulus_in_GPa": null}, "notes_on_the_results": {"notes": ["There are no reliable elastic constants in HSEsol. A strained cell lies 24.2 meV per atom higher than it would if its stress were linear in the strain, so the stresses give no reliable elastic constants. That can happen where a strain lets an open shell's orbitals or spins settle into another state, or where the crystal is near an instability.", "A linear fit to the stresses all the same gives, in GPa, C₁₁ = 177, C₁₂ = 50.9, C₁₃ = 81.8, C₂₂ = 216, C₂₃ = 66.8, C₃₃ = 242, C₄₄ = 71.9, C₅₅ = 87.0, C₆₆ = 77.7 (atoms relaxed under strains of about 2%, x along a and y in the plane of a and b). Hill's mean of those gives a bulk modulus of 113 GPa and a shear modulus of 75.7 GPa. These numbers may be far off, and don't count as results."]}, "run_times": {"this_calculation": ["r²SCAN relaxation in a fixed cell for the elastic constants, 7 runs (18 atoms, 1,020 k-points, spin-polarised): from 22 min (7 steps) to 98 min (8 steps) on 16 vCPUs, summing to 5.8 h.", "HSEsol relaxation in a fixed cell for the elastic constants, 7 runs (18 atoms, 20 k-points, spin-polarised): from 8.9 min (6 steps) to 25 min (8 steps) on 16 vCPUs, summing to 2.1 h.", "r²SCAN single point for the elastic constants, 13 runs (18 atoms, spin-polarised): from 16 s (20 k-points) to 31 s (30 k-points) on 4 vCPUs (Intel Xeon), summing to 4.9 min.", "r²SCAN single point for the elastic constants, 7 runs (18 atoms, 1,020 k-points, spin-polarised): 2.7 to 15 min each on 16 vCPUs, summing to 56 min.", "HSEsol single point for the elastic constants, 6 runs (18 atoms, 30 k-points, spin-polarised): 5.8 to 7.7 min each on 16 vCPUs, summing to 40 min.", "Together these used 153 vCPU-hours."]}}